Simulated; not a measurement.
{"formula": "La2Ni3RuGe4", "space_group": "P-4m2", "property": "plasma frequency and Fermi velocity", "method": {"name": "r²SCAN", "program": "The DFT code and BoltzTraP2 26.3.1", "known_error": "In our tests on 28 metals, its plasma frequencies missed the measured ones by 13% in the median and were mostly too high, most of all in the magnets Fe and FeSn, at 1.7 and 2.6 times the measured."}, "notes": ["BoltzTraP2 interpolated the bands from 300 irreducible k-points. The sums over the Fermi surface are at 300 K, without spin–orbit coupling. The plasma frequency is Drude's, unscreened. All electrons are taken to have one mean free path λ, which isn't calculated. Correlations that make electrons heavier are left out."], "structure": {"cell": {"a": 4.168, "c": 9.988}, "sites": [["La", "2g", 0, 0.5, 0.2584], ["Ni", "1a", 0, 0, 0], ["Ni", "2g", 0, 0.5, 0.6221], ["Ru", "1b", 0.5, 0.5, 0], ["Ge", "1c", 0.5, 0.5, 0.5], ["Ge", "1d", 0, 0, 0.5], ["Ge", "2g", 0, 0.5, 0.8691]], "relaxed_in": "r²SCAN", "starting_structure": "a calculated one from the Alexandria database"}, "values": {"plasma_frequency_eV": 3.59, "rms_fermi_velocity_1e5_m_per_s": 4.48, "resistivity_times_mean_free_path_1e-16_ohm_m2": 17.7, "lowest_plasma_frequency_eV": 1.56, "highest_plasma_frequency_eV": 4.26, "resistivity_times_mean_free_path_along_best_axis_1e-16_ohm_m2": 12.5, "resistivity_times_mean_free_path_along_worst_axis_1e-16_ohm_m2": 98.7}, "ground_state": {"method": "r²SCAN", "program": "dft", "energy_above_hull_meV_per_atom": 5, "magnetic_order": "none"}, "notes_on_the_results": {"notes": ["The plasma frequency is 4.26 eV in the ab plane and 1.56 along c, with a root mean square of 3.59. On their own k-mesh, these sums have 0.43 states per eV and atom at the Fermi level.", "The resistivity times λ is 12.5 × 10⁻¹⁶ Ω m² in the ab plane and 98.7 along c, with a harmonic mean of 17.7."]}, "run_times": {"this_property": ["r²SCAN single point with band energies (10 atoms, 256 k-points, bands at 56 k-points): 25 s on 4 vCPUs (AMD EPYC).", "r²SCAN single point with band energies, 4 runs (10 atoms, 256 k-points): from 13 s (bands at 126 k-points) to 26 s (bands at 320 k-points) on 16 vCPUs (AMD EPYC), summing to 86 s.", "BoltzTraP2, band interpolation and Boltzmann transport, 3 runs (10 atoms, 6 bands): from 4 s (126 irreducible k-points) to 6 s (300 irreducible k-points) on 4 vCPUs, summing to 15 s.", "Together these used 26 vCPU-minutes."]}}